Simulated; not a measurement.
{"formula": "SmPd2Si2", "space_group": "I4/mmm", "property": "orbital make-up of the electronic states", "method": {"name": "r²SCAN, with Löwdin's projections of the states", "program": "our DFT code", "known_error": "In our tests on 61 crystals, our DFT code and VASP agreed within 0.05 eV on a centre and 1 point on a share nine times in ten, but another choice of orbitals often changes a share by 10 to 60% of itself, and typically moves a centre by 0.1 eV, or by 0.3 for an early metal's d and 0.7 for a metal's p."}, "notes": ["Our DFT code projects the states on free atoms' orbitals, made orthogonal by Löwdin's method, and our own script averages over energy, so counts and shares are approximate.", "A shell's centre is the mean energy of the middle 80% of its filled states, over all its element's atoms, and its marks are the means around their 10% and 90% points. Its count includes its share of the bonds, so a formally empty shell has one too.", "Energies are from the Fermi level, and states are counted down to −12 eV, or −17 for Sm 5d and Si 3p. A shell may have gaps between its marks, so its centre is a mean and needn't be a level. Weight in a distant band can pull a mark far out, and the centre too.", "Densities of states are of both spins, and are converged to about 5%, except beside narrow peaks and in dips. Those at the Fermi level are averaged over about 0.1 eV, so beside a steep edge they take in its tail.", "The rest of the states lies in shells that aren't named, such as most elements' outer s, or in no orbital, as between the atoms. Most metals' empty p shells aren't projected on, so their neighbours' counts and shares take in part of that weight.", "The d shell of Sm is wide enough to take in part of the neighbours' states, so its weight in the filled states and at the Fermi level can be too high.", "The remaining notes are on the crystal's structure and ground state.", "Sm is calculated as trivalent, with its 4f electrons held in the core, so their moment and levels are left out. Its PAW file is pslibrary's, regenerated with an added f projector that was set by agreement with VASP."], "caution": "The crystal's structure or ground state is in some doubt; see the notes after the results.", "values": {"filled_shells": {"Sm 5d": {"electrons_per_atom": 2.2, "centre_eV": -2.56, "lower_mark_eV": -7.5, "upper_mark_eV": -0.3}, "Pd 4d": {"electrons_per_atom": 9.3, "centre_eV": -3.84, "lower_mark_eV": -5.6, "upper_mark_eV": -1.9}, "Si 3p": {"electrons_per_atom": 2.9, "centre_eV": -3.51, "lower_mark_eV": -6.4, "upper_mark_eV": -0.6}}, "states_at_the_fermi_level_per_eV_per_atom": 0.41, "mean_states_per_eV_per_atom_in_ranges_from_the_fermi_level": {"−1.5 to 0 eV": 0.56, "−0.3 to 0 eV": 0.52, "0 to 0.3 eV": 0.37, "0 to 1.5 eV": 0.31}, "shares_at_the_fermi_level_percent": {"Si 3p": 30, "Pd 4d": 29, "Sm 5d": 28, "the rest": 12}, "states_at_the_fermi_level_per_eV_per_atom_of_its_element": {"Sm 5d": 0.58, "Pd 4d": 0.3, "Si 3p": 0.31}}, "structure": {"cell": {"a": 4.189, "c": 9.897}, "sites": [["Sm", "2a", 0, 0, 0], ["Pd", "4d", 0, 0.5, 0.25], ["Si", "4e", 0, 0, 0.3811]], "relaxed_in": "r²SCAN", "starting_structure": "a calculated one from the Materials Project"}, "ground_state": {"method": "r²SCAN", "program": "our DFT code", "energy_above_hull_meV_per_atom": 0, "magnetic_order_without_4f_moments": "none"}, "notes_on_the_results": {"notes": ["Within 1.5 eV of the Fermi level the density of states, per eV and atom and averaged over about 0.1 eV, is highest (0.84) at −0.55 eV. It stays above half of that from −0.97 to −0.03 eV. Within 1.5 eV of the Fermi level it is lowest (0.21) at the upper end of that range.", "The remaining notes are on the crystal's structure and ground state.", "Learned potentials relaxed some other structures of this formula and put them higher, and DFT didn't calculate them, so one may still be lower."]}, "run_times": {"this_property": ["Our DFT code, r²SCAN single point with density of states (5 atoms, 9×9×9 k-mesh, 17×17×17 k-mesh for the density of states): 39 s on 4 vCPUs (Intel Xeon)."]}}